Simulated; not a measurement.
{"material": "amorphous SiO₂/largely crystalline HfO₂ with an oxide layer of 75% In and 25% V", "family": "dipole layers between amorphous silica and largely crystalline hafnia", "design": {"dopant": "In", "codopant": "V", "share": 25}, "added_cations_1e14_per_cm2": {"In": 5.44, "V": 1.81}, "method": "Learned potentials made this structure. NEP89 quenched the two films, and PET-MAD relaxed them, and then, with every mass set to 25 u, melted the middle of the stack at 5000 K, held it at 3200 K for 4.5 ps, cooled it to 1400 K in 9 ps and then to 100 K, and relaxed it. r²SCAN at 500 eV (PAW, Γ point, dipole correction) then relaxed it for up to 12 steps, towards 0.12 eV/Å. Atoms tagged 0 stayed where the potentials put them, and those tagged 2 moved as one body. The undoped stacks' and crystalline oxides' values were calculated beforehand in the DFT code, with the same PAW files. A threshold shift is the vacuum step of a blank, which is the same stack with a layer of HfO₂, less this stack's.", "check_against_measurements": "This method missed its check: for six elements, differences between mean shifts were 0.32 V off, where 0.25 was allowed and predicting no change gives 0.44. That supports a large change's direction, and not its size. The other quantities are unchecked. No measured shift was compared for In. No measured shift was compared for V.", "limits": "There is no silicon channel, gate metal or fixed charge, and the layer was put at the interface by hand. The potentials have no explicit long-range electrostatics. PET-MAD's energies favour large dipoles more than r²SCAN's do, so it probably exaggerates differences between layers. The slab's free faces can set its gap. The melt's height is fixed by an assumed volume for each oxide, which the added thickness mostly repeats.", "note": "This is one small glass. Its step scatters from glass to glass by 0.6 to 1.2 V, depending on the layer, so only the mean of many is a prediction. A state's shares are as the DFT code divides it among the atoms, and another division would give other shares.", "zero_of_the_shifts": "The blank only adds HfO₂ to HfO₂, which should shift nothing, yet its vacuum step lies 0.26 ± 0.05 V from that of the stack with no layer, for an unknown cause. So the zero of these shifts is unsure by about that much, and those from the blank were mostly more negative than the measured ones. This layer's mean shift is negative from the blank and positive from the stack with no layer, so the calculation doesn't show which way it moves a threshold.", "threshold_shift_of_all_cells_V": {"mean": -0.093, "standard_error": 0.066, "cells": 123, "mean_from_the_stack_with_no_layer": 0.174}, "r2SCAN": {"vacuum_step_hafnia_less_silica_eV": -0.957, "slab_gap_eV": 2.864, "highest_filled_state_shares": {"O": 0.95, "Si": 0.0, "Hf": 0.03, "V": 0.01, "In": 0.01}, "lowest_empty_state_shares": {"O": 0.4, "Si": 0.01, "Hf": 0.02, "V": 0.34, "In": 0.23}, "threshold_shift_V": -0.635, "largest_force_left_eV_per_angstrom": 0.074, "dopants": {"In": {"effective_coordination_number": 4.95, "oxygen_bond_angstrom": 2.139, "share_of_its_oxygens_on_Si": 0.2, "share_of_its_oxygens_on_Hf": 0.56}, "V": {"effective_coordination_number": 3.88, "oxygen_bond_angstrom": 1.72, "share_of_its_oxygens_on_Si": 0.0, "share_of_its_oxygens_on_Hf": 0.25}}, "Si_O_Si_bridges": 46, "oxygens_on_one_Si": 4, "O_O_bonds": 0}, "structure_from_the_learned_potentials": {"cell_angstrom": [10.5, 10.5, 29.0], "elements": "O O O Si O O Si O O Si Si Si O O Si Si O Si O Si O Si Si Si O O Si O Si O O O Si Si O O Si O O Si O O Si O O O O O O O O O O Si O Si Si O O Si O O O O O O O O Si O O O O O O O Hf Hf Hf Hf Hf Hf O Hf O Hf O O O O Hf O Hf O O O Hf O O Hf O O O O O O Hf Hf O O O O Hf Hf O O O O O O O O O O Hf O O O O O Hf Hf Hf Hf O Hf O Hf O O O O O Hf O V V O O In O O In O In O In O In O O O In O O O", "tags": "1001000010000011101111011111001000101000010000101111001100011000011101012112222121111112122211222211221111112121212121112122212122112222121212211111111111111111111111", "positions_angstrom": [[1.406, 0.143, 13.104], [1.394, 6.51, 7.331], [8.62, 4.161, 5.073], [0.46, 6.293, 10.844], [8.257, 10.079, 8.613], [5.277, 7.773, 5.545], [3.845, 8.242, 6.113], [9.301, 0.424, 6.512], [5.043, 8.367, 10.063], [4.896, 7.31, 8.824], [1.675, 0.043, 8.699], [8.517, 4.153, 8.201], [9.757, 8.275, 7.245], [2.667, 0.768, 7.662], [8.396, 10.029, 10.308], [6.958, 2.177, 10.929], [5.67, 2.315, 11.968], [6.628, 7.547, 6.399], [4.313, 5.945, 9.519], [2.448, 0.132, 11.819], [4.063, 2.144, 9.835], [6.942, 9.021, 13.812], [4.367, 3.67, 6.116], [4.67, 8.346, 11.662], [9.641, 10.491, 11.258], [10.237, 4.839, 11.078], [8.616, 4.705, 11.08], [10.292, 7.299, 11.948], [2.022, 5.938, 5.948], [6.277, 7.185, 7.966], [7.475, 0.119, 13.727], [3.202, 4.806, 5.982], [3.911, 0.792, 6.651], [8.727, 9.536, 7.163], [6.496, 2.682, 9.456], [3.847, 7.892, 7.717], [8.666, 7.512, 11.978], [3.892, 2.138, 5.693], [4.679, 3.568, 7.705], [0.535, 7.675, 8.051], [0.061, 2.708, 6.242], [8.085, 3.212, 11.511], [7.195, 4.681, 5.744], [7.486, 8.92, 6.331], [1.434, 8.998, 8.295], [0.747, 5.16, 5.231], [8.31, 8.2, 13.411], [3.81, 9.864, 5.87], [0.07, 6.997, 9.441], [7.242, 0.605, 10.789], [5.923, 8.744, 12.574], [3.164, 1.593, 12.17], [7.202, 4.192, 7.282], [10.064, 4.243, 5.893], [8.127, 8.458, 10.752], [3.61, 5.717, 10.985], [5.148, 2.332, 8.634], [7.341, 6.294, 5.682], [0.371, 0.977, 8.498], [4.145, 2.613, 11.382], [1.992, 0.146, 10.28], [2.702, 7.331, 5.359], [9.688, 4.899, 7.344], [8.979, 2.593, 8.318], [5.714, 4.137, 5.266], [2.035, 6.053, 10.924], [3.815, 4.189, 11.502], [8.169, 4.915, 9.551], [9.943, 1.676, 7.366], [4.247, 6.806, 12.002], [5.21, 1.019, 7.647], [3.454, 9.378, 11.937], [9.936, 0.802, 23.927], [6.42, 7.152, 20.121], [8.421, 1.652, 18.453], [1.186, 3.195, 21.911], [2.939, 4.612, 22.392], [1.186, 1.95, 23.498], [8.192, 7.194, 23.502], [4.402, 9.037, 16.019], [6.438, 4.613, 22.391], [7.98, 2.988, 19.857], [1.652, 7.149, 17.944], [8.366, 8.219, 19.784], [8.021, 5.993, 11.89], [3.001, 5.772, 18.592], [1.634, 2.611, 15.55], [8.198, 8.444, 21.919], [5.066, 9.655, 18.011], [1.188, 5.723, 22.111], [9.939, 9.858, 22.405], [1.19, 8.444, 21.918], [1.254, 3.167, 19.792], [10.087, 6.995, 19.85], [9.942, 8.491, 23.881], [2.938, 8.492, 23.875], [8.187, 1.947, 23.497], [2.936, 3.245, 23.867], [2.955, 4.412, 20.246], [6.407, 5.772, 18.7], [9.937, 3.243, 23.872], [4.687, 0.474, 22.108], [9.948, 9.467, 20.333], [7.936, 4.296, 18.334], [6.627, 9.653, 20.128], [4.777, 7.006, 18.136], [4.742, 8.376, 19.686], [4.307, 3.613, 16.444], [4.689, 5.727, 22.104], [6.203, 1.794, 19.625], [6.435, 3.244, 23.862], [0.924, 1.744, 18.514], [2.936, 9.861, 22.401], [2.511, 0.637, 18.411], [2.942, 6.05, 23.92], [6.412, 4.353, 20.306], [8.19, 0.47, 22.112], [9.842, 3.95, 20.221], [8.418, 9.416, 17.955], [2.872, 9.69, 19.912], [2.937, 0.804, 23.923], [3.098, 5.179, 16.53], [1.185, 0.472, 22.114], [4.685, 3.2, 21.908], [6.437, 9.861, 22.4], [4.746, 4.471, 18.407], [6.439, 6.05, 23.919], [3.896, 2.166, 17.844], [8.193, 3.195, 21.91], [8.19, 5.723, 22.108], [6.85, 0.274, 18.335], [4.544, 2.947, 19.774], [4.686, 1.95, 23.492], [4.69, 7.196, 23.498], [9.938, 6.048, 23.924], [9.939, 4.61, 22.396], [2.915, 1.85, 20.142], [1.189, 7.195, 23.503], [6.2, 4.048, 16.147], [6.44, 8.492, 23.872], [3.018, 7.196, 20.071], [4.688, 8.449, 21.916], [6.435, 0.804, 23.921], [1.179, 8.282, 19.679], [0.737, 9.603, 18.009], [0.256, 3.483, 15.053], [9.946, 9.346, 16.852], [3.14, 7.808, 15.316], [6.676, 1.17, 16.442], [9.789, 5.471, 18.409], [8.115, 6.776, 18.244], [1.188, 4.651, 18.426], [7.835, 2.91, 16.702], [9.683, 3.745, 16.396], [5.873, 1.264, 14.478], [6.295, 8.683, 15.235], [2.662, 0.986, 14.734], [0.716, 5.091, 14.663], [1.622, 6.61, 15.836], [10.219, 7.812, 16.25], [4.255, 2.502, 14.747], [4.4, 10.319, 14.442], [9.725, 0.422, 13.327], [9.942, 10.39, 15.507], [9.947, 2.485, 13.895], [2.88, 10.424, 16.547]]}, "structure_after_r2SCAN": {"cell_angstrom": [10.5, 10.5, 29.0], "elements": "O O O Si O O Si O O Si Si Si O O Si Si O Si O Si O Si Si Si O O Si O Si O O O Si Si O O Si O O Si O O Si O O O O O O O O O O Si O Si Si O O Si O O O O O O O O Si O O O O O O O Hf Hf Hf Hf Hf Hf O Hf O Hf O O O O Hf O Hf O O O Hf O O Hf O O O O O O Hf Hf O O O O Hf Hf O O O O O O O O O O Hf O O O O O Hf Hf Hf Hf O Hf O Hf O O O O O Hf O V V O O In O O In O In O In O In O O O In O O O", "tags": "1001000010000011101111011111001000101000010000101111001100011000011101012112222121111112122211222211221111112121212121112122212122112222121212211111111111111111111111", "positions_angstrom": [[1.419, 0.131, 13.006], [1.394, 6.51, 7.331], [8.62, 4.161, 5.073], [0.508, 6.283, 10.838], [8.257, 10.079, 8.613], [5.277, 7.773, 5.545], [3.845, 8.242, 6.113], [9.301, 0.424, 6.512], [5.057, 8.376, 10.035], [4.896, 7.31, 8.824], [1.675, 0.043, 8.699], [8.517, 4.153, 8.201], [9.757, 8.275, 7.245], [2.667, 0.768, 7.662], [8.424, 10.03, 10.273], [7.001, 2.178, 10.874], [5.712, 2.306, 11.924], [6.628, 7.547, 6.399], [4.333, 5.938, 9.511], [2.484, 0.09, 11.768], [4.077, 2.16, 9.832], [7.029, 9.117, 13.683], [4.367, 3.67, 6.116], [4.715, 8.34, 11.635], [9.701, 10.532, 11.131], [10.277, 4.831, 11.052], [8.655, 4.714, 11.069], [10.356, 7.304, 11.93], [2.022, 5.938, 5.948], [6.277, 7.185, 7.966], [7.556, 0.194, 13.524], [3.202, 4.806, 5.982], [3.911, 0.792, 6.651], [8.727, 9.536, 7.163], [6.511, 2.691, 9.423], [3.847, 7.892, 7.717], [8.733, 7.524, 11.951], [3.892, 2.138, 5.693], [4.679, 3.568, 7.705], [0.535, 7.675, 8.051], [0.061, 2.708, 6.242], [8.105, 3.22, 11.476], [7.195, 4.681, 5.744], [7.486, 8.92, 6.331], [1.434, 8.998, 8.295], [0.747, 5.16, 5.231], [8.378, 8.247, 13.353], [3.81, 9.864, 5.87], [0.099, 6.978, 9.436], [7.27, 0.61, 10.747], [6.0, 8.783, 12.466], [3.186, 1.566, 12.108], [7.202, 4.192, 7.282], [10.064, 4.243, 5.893], [8.198, 8.459, 10.718], [3.655, 5.716, 10.985], [5.148, 2.332, 8.634], [7.341, 6.294, 5.682], [0.371, 0.977, 8.498], [4.168, 2.618, 11.378], [2.031, 0.137, 10.247], [2.702, 7.331, 5.359], [9.688, 4.899, 7.344], [8.979, 2.593, 8.318], [5.714, 4.137, 5.266], [2.082, 6.055, 10.933], [3.853, 4.19, 11.51], [8.185, 4.927, 9.546], [9.943, 1.676, 7.366], [4.329, 6.793, 11.986], [5.21, 1.019, 7.647], [3.469, 9.331, 11.889], [10.01, 0.87, 23.473], [6.484, 7.252, 19.684], [8.514, 1.756, 18.03], [1.261, 3.264, 21.458], [3.013, 4.681, 21.939], [1.261, 2.018, 23.045], [8.266, 7.263, 23.048], [4.437, 9.129, 15.712], [6.513, 4.682, 21.938], [8.044, 3.095, 19.412], [1.751, 7.292, 17.492], [8.441, 8.302, 19.343], [8.081, 6.006, 11.881], [3.08, 5.896, 18.13], [1.709, 2.822, 15.236], [8.272, 8.512, 21.466], [5.082, 9.85, 17.665], [1.262, 5.791, 21.658], [10.014, 9.927, 21.951], [1.264, 8.513, 21.465], [1.337, 3.294, 19.345], [10.17, 7.07, 19.359], [10.017, 8.559, 23.428], [3.012, 8.561, 23.421], [8.262, 2.016, 23.043], [3.01, 3.314, 23.414], [3.054, 4.519, 19.78], [6.473, 5.906, 18.256], [10.011, 3.312, 23.419], [4.761, 0.543, 21.655], [10.016, 9.535, 19.888], [7.955, 4.398, 17.884], [6.716, 9.743, 19.698], [4.855, 7.18, 17.662], [4.805, 8.493, 19.265], [4.366, 3.769, 15.989], [4.764, 5.795, 21.65], [6.277, 1.907, 19.187], [6.51, 3.312, 23.409], [0.999, 1.853, 18.105], [3.01, 9.929, 21.948], [2.591, 0.75, 18.054], [3.017, 6.118, 23.467], [6.469, 4.456, 19.853], [8.264, 0.539, 21.659], [9.914, 4.06, 19.75], [8.489, 9.514, 17.549], [2.939, 9.785, 19.543], [3.012, 0.873, 23.47], [3.181, 5.353, 16.061], [1.26, 0.541, 21.66], [4.759, 3.269, 21.455], [6.512, 9.93, 21.947], [4.84, 4.611, 17.926], [6.514, 6.119, 23.466], [3.939, 2.314, 17.397], [8.268, 3.264, 21.457], [8.265, 5.792, 21.655], [6.921, 0.391, 17.929], [4.627, 3.079, 19.313], [4.76, 2.019, 23.039], [4.765, 7.265, 23.045], [10.013, 6.117, 23.471], [10.014, 4.678, 21.943], [3.014, 1.967, 19.72], [1.264, 7.264, 23.05], [6.276, 4.065, 15.609], [6.515, 8.561, 23.419], [3.105, 7.283, 19.624], [4.763, 8.517, 21.463], [6.51, 0.872, 23.468], [1.248, 8.364, 19.253], [0.802, 9.724, 17.642], [0.348, 3.676, 14.692], [10.018, 9.495, 16.498], [3.201, 7.981, 14.822], [6.76, 1.295, 16.07], [9.85, 5.54, 17.912], [8.188, 6.876, 17.794], [1.284, 4.779, 17.978], [7.942, 3.028, 16.261], [9.752, 4.015, 16.022], [5.926, 1.424, 14.152], [6.371, 8.792, 15.098], [2.716, 1.131, 14.486], [0.812, 5.25, 14.203], [1.7, 6.791, 15.384], [10.307, 8.004, 15.81], [4.256, 2.638, 14.336], [4.499, 10.459, 14.198], [9.776, 0.554, 13.142], [9.99, 10.642, 15.248], [10.027, 2.647, 13.584], [2.897, 10.497, 16.213]]}, "run_times": ["melt and quench of 2 cells with the learned potential PET-MAD, 64 runs (166 atoms): 2,128 to 5,548 s each on 4 vCPUs (AMD EPYC, Intel Xeon).", "r²SCAN relaxation, 127 runs (166 atoms): 118 to 1,987 s each on 16 vCPUs (AMD EPYC, Intel Xeon).", "HSE06 single point, 4 runs (166 atoms): 522 to 996 s each on 16 vCPUs (AMD EPYC, Intel Xeon)."]}